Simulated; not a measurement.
{"formula": "LaAu3F12", "space_group": "R-3c", "property": "lattice thermal conductivity", "of": {"temperature_K": 300}, "method": {"name": "the phonons' Boltzmann equation by relaxation times, with three-phonon and isotope scattering, and wave-like tunnelling between branches, on forces from r²SCAN", "program": "The DFT code and phono3py 4.13, with our own scripts for the force constants", "known_error": "In our tests near 300 K, some in PBEsol, crystals that were too anharmonic for this method or had imaginary modes came out at 0.3 to 4 times the measured value."}, "notes": ["An element's sites are numbered in the order in which the structure lists them.", "Wavevectors q are in the reciprocal axes of the conventional cell.", "The values leave out spin–orbit coupling.", "The remaining notes are on the crystal's structure and ground state.", "In our tests on compounds of Rh, Ir, Pd, Pt or Au with oxygen or a halogen, the gap in r²SCAN was typically 30 to 50% narrower than HSE06's, which may itself be too wide.", "With spin–orbit coupling a gap in r²SCAN is usually too narrow, so it needn't be nearer the real one than the gap without."], "caution": "Some of these results are doubtful; see the notes after them.", "values": {"conductivity_W_per_m_K": null}, "structure": {"cell": {"a": 10.627, "c": 16.326}, "sites": [["La", "6a", 0, 0, 0.25], ["Au", "18e", 0.412, 0, 0.25], ["F", "18e", 0.2284, 0, 0.25], ["F", "18e", 0.5913, 0, 0.25], ["F", "36f", 0.0143, 0.1628, 0.8612]], "relaxed_in": "r²SCAN", "starting_structure": "a measured one from the Crystallography Open Database"}, "ground_state": {"method": "r²SCAN", "program": "dft", "energy_above_hull_meV_per_atom": 0, "magnetic_order": "none"}, "notes_on_the_results": {"notes": ["The conductivity isn't settled, since the fitted force constants give imaginary phonons, among them one of 12i cm⁻¹ at q = (0, 1/2, 1) (in the Brillouin zone of R-3c), with 54% of its kinetic energy on F (21% on F3 and 18% on F1) and 44% on Au, so the crystal may be unstable at 0 K in this method, though the error from the fit or the k-points can be as large in a soft mode.", "With the imaginary modes simply left out, phono3py gives 0.50 W/(m K) at 300 K, as a mean over directions, with principal values from 0.39 to 0.55. That is by relaxation times and tunnelling, and without four-phonon scattering. It may be far off, and counts as no value. In our test in DFT, five real crystals with modes of up to 110i cm⁻¹ came out at 0.3 to 1.9 times their measured conductivities.", "Its harmonic spectrum, by frozen waves, leaves it unsettled whether any mode is imaginary. The lowest came out at 12i cm⁻¹ at q = (0, 1/2, 1).", "The remaining notes are on the crystal's structure and ground state.", "The ground state's band edges weren't searched for again with spin–orbit coupling, so its gap with that may be too wide."]}, "run_times": {"this_property": ["Drawing of randomly displaced supercells: 2 s on 4 vCPUs (Intel Xeon).", "r²SCAN single point, 50 runs: from 12 s (128 atoms, 1 k-point) to 50 s (160 atoms, 2 k-points) on 16 vCPUs, summing to 21 min.", "r²SCAN DFPT permittivity and Born charges with their ground state (32 atoms, 32 k-points, further k-points of its own for the field's response): 23 s on 16 vCPUs (AMD EPYC).", "phono3py, harmonic phonons, after a fit of force constants to given forces (32 atoms, 225 q-points): 95 s on 16 vCPUs (Intel Xeon).", "phono3py, phonon Boltzmann transport by relaxation times with three-phonon scattering, after a fit of force constants to given forces (32 atoms, 225 q-points): 3.9 min on 16 vCPUs (Intel Xeon).", "Together these used 7.2 vCPU-hours."]}}